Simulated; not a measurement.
{"formula": "Rb3PdH5", "space_group": "P4/mbm", "property": "point defect", "of": {"defect": "interstitial Pd"}, "method": {"name": "r²SCAN supercell at one k-point, searched from several starting structures in PBEsol, corrected for its size, and set against HSE06's band edges", "program": "VASP 6.6.1, with our DFT code for the band edges and the permittivity, and pydefect 0.10.1 for the correction"}, "notes": ["Charges from +4 to −2 were calculated, in a supercell of 54 atoms whose images lie 9.8 Å apart. There, at one mean-value k-point, away from Γ, VASP relaxed 17 defect structures with PBEsol, and then, with r²SCAN, the best at each charge that the defect held. A relaxation stops, often at its first step in the second functional, once it is predicted to gain under 4 meV more in the first or 8 meV in the second, and that gain is counted. One that runs out of steps may have up to 50 meV left. The size correction (after Kumagai and Oba) uses a static permittivity of 7.9 to 8.9 by axis.", "Where Pd has a partly filled d or f shell, its levels are less sure, since r²SCAN misplaces such a shell.", "The remaining notes are on the crystal's structure and ground state.", "The gap in r²SCAN is typically 20 to 30% too narrow, by our tests."], "caution": "Some of these results are doubtful; see the notes after them.", "values": {"host_band_gap_eV": 3.8, "stable_charges": [2, 1, 0], "further_charges_may_be_stable": true, "transition_levels": [{"charges": "+2/+1", "above_valence_band_eV": 0.46, "below_conduction_band_eV": 3.35}, {"charges": "+1/0", "above_valence_band_eV": 0.89, "below_conduction_band_eV": 2.92}], "formation_energy_with_fermi_level_at_valence_band_top_eV": {"+3": 0.65, "+2": -0.27, "+1": 0.18, "0": 1.07}, "formation_energy_with_fermi_level_in_mid_gap_eV": 1.07, "growth_for_these_energies": {"chemical_potentials_from_elements_at_0_K_eV": {"Pd": -0.42}, "in_equilibrium_with": ["solid RbH from the Materials Project", "solid Rb₂PdH₂ (structure by analogy)"]}, "unpaired_electrons": {"+2": 0, "+1": 1, "0": 0}, "capture_of_a_carrier": {"charge_before": 1, "captures": "electron", "zero_phonon_line_eV": 2.91, "relaxation_energy_eV": 0.87, "mean_phonon_energy_meV": 95, "huang_rhys_factor": null, "classical_barrier_to_nonradiative_capture_eV": 1.21, "emission_peak_if_radiative_eV": 2.05, "emission_width_at_300_K_eV": 0.69}}, "structure": {"cell": {"a": 7.727, "c": 6.024}, "sites": [["Rb", "2a", 0, 0, 0], ["Rb", "4h", 0.1841, 0.6841, 0.5], ["Pd", "2d", 0, 0.5, 0], ["H", "2b", 0, 0, 0.5], ["H", "8k", 0.3922, 0.8922, 0.1911]], "relaxed_in": "r²SCAN", "starting_structure": "a measured one, of the deuterated compound, from the Crystallography Open Database"}, "ground_state": {"method": "r²SCAN", "program": "our DFT code", "energy_above_hull_meV_per_atom": 0, "magnetic_order": "none"}, "notes_on_the_results": {"notes": ["Aligned by the mean electrostatic potential, HSE06's valence-band top lies 0.47 eV below r²SCAN's, and its conduction-band bottom 0.28 eV above r²SCAN's, whose gap is 3.05 eV with the supercell's settings. Unless it is said below, a deep level stays put while those edges move, so its depth changes by that edge's shift.", "At a charge of +2, it has 4 H at 1.68 to 1.71 Å, and 2 H atoms have moved 1.6 Å towards it. At a charge of +1, with one unpaired electron and 61% of the atoms' spin on one Pd, it has 3 H at 1.75 Å, and one H atom has moved 1.6 Å towards it. At a charge of 0, it has 3 H at 1.76 to 1.84 Å, and 2 H atoms have moved 1.1 to 1.5 Å off their sites. At a charge of −1, with one unpaired electron and 49% of the atoms' spin on two Pd and two Rb, it has 3 H at 1.73 to 1.84 Å, and one H atom has moved 2.0 Å off its site. At a charge of −2, it has 3 H at 1.75 to 1.80 Å, and one H atom has moved 1.6 Å towards it.", "By these energies the crystal can't form from H₂ at 1000 K and 1 bar (−0.71 eV for H), so the growth that needs the least of that gas is taken, whether or not it is the best. From its element at 0 K, whatever else that would form, it costs 0.42 eV less.", "At a charge of +1 the defect can capture an electron from the conduction-band bottom, which frees 2.91 eV. The atoms then move, by 6.5 amu^½ Å in mass-weighted distance, and give 0.87 eV to phonons, so the emission peaks at 2.05 eV. Of that relaxation, 0.42 eV is the correction for the cell's size, mostly for the ions' polarisation beyond it. The motion and its forces are only those within the cell. By the forces that set off that motion, the phonons' mean energy is 95 meV, and so the Huang–Rhys factor is 9.1. That makes the band 0.68 eV wide at half its height in the cold, and 0.69 eV at 300 K. The two states' parabolas cross 1.2 eV up, which is the classical barrier to capture without light. Any error in HSE06's gap passes into these energies. Stiff modes rule the phonons' mean energy, and far softer ones the atoms' motion, so that Huang–Rhys factor can't be trusted. The electron is taken from its band's edge, though by this method it first traps itself in this crystal, by 0.57 eV, which would lower the zero-phonon line by as much. In our tests in GaN, this method's emission peaks were 0.15 to 0.9 eV too low.", "At a charge of −1, but for the move of the conduction-band bottom to HSE06's, electrons are bound hardly more deeply than in the perfect crystal, if at all, and may lie on the host. So that charge isn't counted. At a charge of −2, but for the move of the conduction-band bottom to HSE06's, electrons are bound hardly more deeply than in the perfect crystal, if at all, and may lie on the host. So that charge isn't counted. Whether a charge more negative than 0 is stable isn't known, since that turns on an energy that this method can't give.", "These numbers aren't settled, and are only for information. With the Fermi level at the valence-band top, the formation energy came out at 4.61 eV at a charge of −1 and 8.31 eV at −2. Counted from the valence-band top, the runs put the level (0/−1) at 3.54 eV and the level (−1/−2) at 3.70 eV.", "With the Fermi level at the valence-band top, the formation energy is 2.21 eV at a charge of +4. By these runs that charge is never stable, and in a larger cell the defect may not keep it.", "With the Fermi level less than 0.14 eV above the valence-band top its energy is below zero, so it would form until it had pushed the Fermi level back.", "At a charge of +3, where it isn't stable, the last carriers may be the band's own, which only so small a cell holds near the defect. The size correction reaches 2.4 eV, so the energy at a charge of +3 is less sure. The level (+2/+1) lies inside r²SCAN's own valence band, and would leave the gap if it moved with that edge to HSE06's. Each charge's spin was chosen at a k-point that splits degenerate levels, and in PBEsol unless another came close there, so a higher one may be the true one. Only its likeliest places were calculated, so a lower one may have been missed. Only the nearest neighbours are listed, so longer bonds may be left out. In such a compound of Pd, HSE06's gap may be too wide as well as too narrow, and the levels' depths err with it. The edges' error also passes into the formation energies of charged states, and of those with a shallow or localised carrier."], "on_the_method": {"known_error": "This sort of defect wasn't checked systematically, but donors' levels deeper than 0.1 eV were 0.4 eV from measured ones on average, and anion vacancies' 0.6 eV; formation energies were 0.5 eV off for Schottky and Frenkel pairs, nearly all in halides, and a like calculation of neutral oxygen vacancies was 0.8 eV off."}}, "run_times": {"this_property": ["Our DFT code, r²SCAN single point (18 atoms, 36 k-points): 14 s on 4 vCPUs (Intel Xeon).", "Our DFT code, HSE06 single point with band energies (18 atoms, 3×3×3 k-mesh, bands at 2 k-points): 23 s on 16 vCPUs (AMD EPYC).", "Our DFT code, r²SCAN single point with band energies (18 atoms, 54 k-points, bands at 4 k-points): 17 s on 4 vCPUs (Intel Xeon).", "Our DFT code, r²SCAN DFPT Γ-point phonons, permittivity and Born charges with their ground state (18 atoms, 36 k-points, further k-points of its own for the field's response): 17 s on 16 vCPUs (AMD EPYC).", "pydefect, finite-size charge corrections, 22 runs: 2 s each on 4 vCPUs (AMD EPYC), summing to 44 s.", "Its runs, timed or not, include those on the perfect crystal, and any on an element, but not those behind its hull of competing phases."]}}